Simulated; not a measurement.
{"material": "amorphous SiO₂/largely crystalline HfO₂ with an oxide layer of 75% U and 25% Yb", "family": "dipole layers between amorphous silica and largely crystalline hafnia", "design": {"dopant": "U", "codopant": "Yb", "share": 25}, "added_cations_1e14_per_cm2": {"U": 5.44, "Yb": 1.81}, "method": "Learned potentials made this structure. NEP89 quenched the two films, and PET-MAD relaxed them, and then, with every mass set to 25 u, melted the middle of the stack at 5000 K, held it at 3200 K for 4.5 ps, cooled it to 1400 K in 9 ps and then to 100 K, and relaxed it. r²SCAN in VASP at 420 eV (PAW, Γ point, dipole correction) then relaxed it for up to 12 steps, towards 0.12 eV/Å. Atoms tagged 0 stayed where the potentials put them, and those tagged 2 moved as one body. A threshold shift is the vacuum step of a blank, which is the same stack with a layer of HfO₂, less this stack's. The learned potential is poor for open 4f shells, so it melted Lu in place of Yb, and only the DFT relaxation tells the two apart. There Yb is trivalent, with its 4f electrons held in the core, so their levels are left out of the gap. Our DFT code has no PAW file of Eu, Gd or Yb with 4f in the core, so VASP calculated these cells. The undoped ones are our DFT code's.", "check_against_measurements": "This method missed its check: for six elements, differences between mean shifts were 0.32 V off, where 0.25 was allowed and predicting no change gives 0.44. That supports a large change's direction, and not its size. The other quantities are unchecked. No measured shift was compared for U. No measured shift was compared for Yb.", "limits": "There is no silicon channel, gate metal or fixed charge, and the layer was put at the interface by hand. The potentials have no explicit long-range electrostatics. PET-MAD's energies favour large dipoles more than r²SCAN's do, so it probably exaggerates differences between layers. The slab's free faces can set its gap. The melt's height is fixed by an assumed volume for each oxide, which the added thickness mostly repeats.", "note": "This is one small glass. Its step scatters from glass to glass by 0.6 to 1.2 V, depending on the layer, so only the mean of many is a prediction. A state's shares are of its weight inside VASP's PAW spheres, and another division would give other shares.", "zero_of_the_shifts": "The blank only adds HfO₂ to HfO₂, which should shift nothing, yet its vacuum step lies 0.26 ± 0.05 V from that of the stack with no layer, for an unknown cause. So the zero of these shifts is unsure by about that much, and those from the blank were mostly more negative than the measured ones. This layer's mean shift is negative from the blank and positive from the stack with no layer, so the calculation doesn't show which way it moves a threshold.", "threshold_shift_of_all_cells_V": {"mean": -0.079, "standard_error": 0.065, "cells": 127, "mean_from_the_stack_with_no_layer": 0.186}, "r2SCAN": {"vacuum_step_hafnia_less_silica_eV": -2.857, "slab_gap_eV": 0.807, "highest_filled_state_shares": {"O": 0.85, "Si": 0.0, "Hf": 0.0, "U": 0.12, "Yb": 0.03}, "lowest_empty_state_shares": {"O": 0.04, "Si": 0.0, "Hf": 0.0, "U": 0.95, "Yb": 0.0}, "threshold_shift_V": 1.249, "largest_force_left_eV_per_angstrom": 0.287, "dopants": {"U": {"effective_coordination_number": 4.66, "oxygen_bond_angstrom": 2.025, "share_of_its_oxygens_on_Si": 0.37, "share_of_its_oxygens_on_Hf": 0.41}, "Yb": {"effective_coordination_number": 5.14, "oxygen_bond_angstrom": 2.198, "share_of_its_oxygens_on_Si": 0.58, "share_of_its_oxygens_on_Hf": 0.5}}, "Si_O_Si_bridges": 36, "oxygens_on_one_Si": 24, "O_O_bonds": 0}, "structure_from_the_learned_potentials": {"cell_angstrom": [10.5, 10.5, 30.0], "elements": "O O O Si O Si O Si O O O Si Si O Si O Si O O Si O O O Si Si O O O Si Si O Si O Si O Si O Si O Si O O Si O Si O O O O Si O O O O O O O O O O Si O Si O Si O O O O O Si O Hf Hf O Hf O O O O O O Hf O Hf Hf O Hf O Hf O O O O O Hf Hf Hf O O Hf O Hf O O O O Hf Hf O O O Hf O O O Hf O O Hf O O O Hf O O O O O O Hf O Hf O O O Hf O O Hf O O Hf O O U O O O O O O O O U O O Yb U O U Yb O O O O O O O U U O O", "tags": "11101001101000111110100100000011100101010110010010110101001111001000111022211212212212111122111211121212112121212212112221222121211121221212122111111111111111111111111111111", "positions_angstrom": [[4.292, 4.099, 11.212], [6.421, 9.129, 16.744], [4.748, 0.286, 9.893], [3.048, 6.274, 8.474], [6.662, 4.665, 12.198], [3.704, 4.766, 6.009], [3.866, 1.414, 7.52], [3.533, 0.147, 10.962], [7.551, 7.093, 15.21], [5.513, 8.206, 5.394], [2.655, 5.833, 9.969], [8.765, 9.824, 6.327], [5.03, 0.634, 8.336], [2.208, 0.648, 5.571], [0.747, 9.369, 16.571], [6.49, 2.741, 19.467], [5.637, 7.2, 9.034], [9.214, 0.899, 12.414], [8.456, 1.432, 9.864], [8.962, 6.721, 6.518], [1.385, 0.705, 13.472], [8.94, 5.704, 7.798], [10.147, 10.12, 5.483], [6.022, 4.22, 19.942], [7.987, 1.631, 8.314], [7.657, 6.452, 5.548], [0.04, 3.918, 8.955], [5.44, 9.821, 7.445], [5.764, 9.775, 5.838], [8.961, 4.293, 8.595], [1.057, 0.277, 17.338], [7.227, 8.262, 11.222], [0.825, 1.572, 8.525], [3.611, 1.467, 5.919], [2.461, 5.691, 5.406], [2.752, 4.454, 10.824], [8.666, 0.412, 7.517], [7.129, 5.394, 10.847], [1.766, 6.825, 7.653], [0.992, 0.055, 9.026], [6.324, 6.992, 7.592], [8.089, 4.438, 9.944], [9.987, 3.09, 15.684], [6.371, 1.542, 8.387], [6.106, 6.777, 5.986], [8.956, 1.793, 15.896], [8.414, 3.063, 7.665], [5.112, 5.533, 5.583], [10.312, 10.104, 10.033], [1.471, 6.856, 6.044], [6.238, 8.388, 9.936], [9.616, 9.512, 16.285], [4.819, 0.511, 5.243], [6.429, 8.282, 12.657], [8.879, 8.308, 6.923], [7.021, 3.99, 16.773], [3.632, 4.993, 7.63], [3.628, 3.132, 5.597], [3.686, 1.354, 12.084], [0.352, 2.233, 11.031], [9.115, 0.332, 10.871], [5.872, 5.84, 9.887], [1.202, 9.896, 5.989], [1.726, 8.403, 5.51], [6.008, 2.855, 16.328], [1.096, 9.805, 7.593], [4.09, 7.516, 8.673], [7.354, 10.024, 5.51], [7.938, 6.797, 11.157], [2.418, 3.253, 9.764], [0.895, 2.753, 9.623], [10.402, 6.494, 5.776], [4.187, 9.469, 24.323], [9.444, 9.464, 24.336], [5.334, 0.716, 24.757], [3.281, 9.323, 20.622], [9.5, 3.894, 20.117], [0.407, 2.464, 22.939], [3.197, 1.078, 15.526], [5.659, 5.968, 22.938], [5.33, 4.219, 24.753], [7.011, 7.758, 21.075], [4.183, 5.965, 24.323], [8.19, 2.464, 22.753], [8.072, 1.6, 13.855], [1.525, 0.716, 23.221], [1.038, 2.697, 15.586], [0.428, 4.449, 18.603], [7.608, 10.378, 14.837], [8.255, 6.166, 20.484], [0.41, 9.466, 22.94], [8.185, 5.968, 22.752], [4.996, 9.951, 14.34], [9.556, 7.698, 20.895], [7.074, 4.299, 21.209], [1.519, 7.715, 23.217], [0.468, 7.757, 19.421], [2.667, 2.55, 16.978], [6.937, 0.714, 21.083], [2.893, 0.721, 24.696], [2.86, 2.39, 20.525], [0.087, 7.71, 24.751], [3.014, 5.922, 20.669], [5.329, 7.716, 24.754], [2.091, 4.474, 17.308], [1.652, 0.878, 21.027], [8.148, 0.716, 24.714], [8.31, 9.451, 20.599], [4.184, 2.465, 24.325], [8.954, 1.425, 18.57], [2.932, 5.962, 22.734], [6.327, 1.416, 17.205], [1.521, 4.214, 23.218], [2.938, 9.477, 22.736], [4.466, 3.26, 16.52], [5.665, 9.469, 22.944], [8.371, 2.325, 20.558], [9.775, 4.241, 16.841], [2.89, 4.217, 24.692], [9.441, 2.462, 24.335], [0.404, 5.963, 22.935], [1.924, 4.165, 21.078], [8.144, 7.717, 24.709], [6.775, 4.217, 23.235], [0.086, 4.213, 24.753], [9.491, 3.26, 14.1], [2.937, 2.464, 22.735], [1.714, 9.432, 19.448], [2.89, 7.718, 24.686], [7.716, 7.558, 18.633], [0.414, 0.586, 19.309], [9.603, 6.07, 18.821], [9.439, 5.962, 24.334], [4.305, 7.458, 14.989], [8.143, 4.215, 24.709], [8.193, 9.474, 22.753], [5.525, 0.891, 19.39], [0.091, 0.713, 24.756], [1.853, 7.658, 21.142], [6.779, 0.717, 23.238], [0.818, 7.909, 17.35], [5.664, 2.466, 22.945], [6.774, 7.717, 23.235], [4.222, 0.729, 20.923], [4.519, 9.629, 18.939], [5.764, 7.946, 18.487], [1.78, 4.423, 12.092], [4.302, 7.49, 20.305], [9.521, 0.697, 20.912], [8.157, 9.541, 11.15], [3.52, 7.518, 17.621], [6.347, 2.492, 14.75], [3.375, 9.45, 12.099], [6.698, 5.459, 19.167], [8.091, 0.17, 17.015], [3.851, 3.666, 13.803], [9.688, 9.419, 19.039], [0.838, 2.796, 12.934], [3.038, 10.432, 13.943], [1.276, 2.508, 18.921], [6.244, 8.405, 14.71], [7.901, 5.789, 17.105], [6.684, 1.942, 12.295], [4.449, 4.352, 20.288], [7.031, 9.964, 19.001], [1.721, 6.051, 14.857], [1.616, 6.025, 19.244], [1.806, 9.026, 15.378], [2.306, 10.443, 9.949], [5.209, 3.096, 12.761], [2.665, 6.786, 16.156], [5.813, 6.626, 17.124], [3.782, 1.948, 18.742]]}, "structure_after_r2SCAN": {"cell_angstrom": [10.5, 10.5, 30.0], "elements": "O O O Si O Si O Si O O O Si Si O Si O Si O O Si O O O Si Si O O O Si Si O Si O Si O Si O Si O Si O O Si O Si O O O O Si O O O O O O O O O O Si O Si O Si O O O O O Si O Hf Hf O Hf O O O O O O Hf O Hf Hf O Hf O Hf O O O O O Hf Hf Hf O O Hf O Hf O O O O Hf Hf O O O Hf O O O Hf O O Hf O O O Hf O O O O O O Hf O Hf O O O Hf O O Hf O O Hf O O U O O O O O O O O U O O Yb U O U Yb O O O O O O O U U O O", "tags": "11101001101000111110100100000011100101010110010010110101001111001000111022211212212212111122111211121212112121212212112221222121211121221212122111111111111111111111111111111", "positions_angstrom": [[4.433, 3.962, 10.986], [6.493, 9.029, 16.46], [4.767, 0.292, 9.89], [3.048, 6.274, 8.474], [6.717, 4.79, 12.2], [3.704, 4.766, 6.009], [3.866, 1.414, 7.52], [3.537, 0.17, 10.907], [7.722, 6.848, 14.893], [5.513, 8.206, 5.394], [2.698, 5.778, 9.974], [8.765, 9.824, 6.327], [5.03, 0.634, 8.336], [2.208, 0.648, 5.571], [0.781, 9.254, 16.259], [6.504, 2.679, 19.181], [5.648, 7.249, 9.015], [9.362, 0.951, 12.365], [8.48, 1.46, 9.859], [8.962, 6.721, 6.518], [1.434, 0.553, 13.411], [8.94, 5.704, 7.798], [10.147, 10.12, 5.483], [6.054, 4.177, 19.605], [7.987, 1.631, 8.314], [7.657, 6.452, 5.548], [0.04, 3.918, 8.955], [5.44, 9.821, 7.445], [5.764, 9.775, 5.838], [8.961, 4.293, 8.595], [1.073, 0.169, 17.019], [7.297, 8.31, 11.148], [0.798, 1.568, 8.386], [3.611, 1.467, 5.919], [2.461, 5.691, 5.406], [2.862, 4.334, 10.694], [8.666, 0.412, 7.517], [7.194, 5.471, 10.81], [1.766, 6.825, 7.653], [0.988, 0.081, 8.978], [6.324, 6.992, 7.592], [8.114, 4.446, 9.962], [10.091, 3.108, 15.458], [6.371, 1.542, 8.387], [6.106, 6.777, 5.986], [9.082, 1.801, 15.681], [8.414, 3.063, 7.665], [5.112, 5.533, 5.583], [10.317, 10.083, 9.976], [1.471, 6.856, 6.044], [6.288, 8.454, 9.886], [9.693, 9.405, 15.843], [4.819, 0.511, 5.243], [6.493, 8.213, 12.591], [8.879, 8.308, 6.923], [7.147, 3.927, 16.631], [3.632, 4.993, 7.63], [3.628, 3.132, 5.597], [3.693, 1.328, 12.104], [0.441, 2.129, 10.874], [9.175, 0.36, 10.824], [5.902, 5.922, 9.92], [1.202, 9.896, 5.989], [1.726, 8.403, 5.51], [6.086, 2.84, 16.168], [1.096, 9.805, 7.593], [4.09, 7.516, 8.673], [7.354, 10.024, 5.51], [8.04, 6.863, 11.055], [2.47, 3.201, 9.596], [0.938, 2.73, 9.478], [10.402, 6.494, 5.776], [4.237, 9.432, 23.954], [9.494, 9.427, 23.966], [5.383, 0.678, 24.388], [3.324, 9.278, 20.271], [9.691, 3.584, 19.752], [0.457, 2.426, 22.57], [3.368, 1.148, 15.256], [5.709, 5.93, 22.569], [5.38, 4.181, 24.384], [7.014, 7.753, 20.726], [4.233, 5.928, 23.954], [8.239, 2.427, 22.384], [8.128, 1.711, 13.657], [1.574, 0.678, 22.852], [1.13, 2.679, 15.326], [0.548, 4.365, 18.413], [7.6, 10.519, 14.71], [8.221, 6.194, 20.179], [0.46, 9.428, 22.571], [8.235, 5.93, 22.383], [4.935, 9.508, 14.366], [9.566, 7.688, 20.592], [7.171, 4.277, 20.834], [1.569, 7.677, 22.848], [0.49, 7.696, 19.136], [2.776, 2.503, 16.693], [6.994, 0.649, 20.73], [2.943, 0.683, 24.327], [2.928, 2.333, 20.181], [0.136, 7.673, 24.382], [3.08, 5.896, 20.316], [5.379, 7.679, 24.385], [2.195, 4.438, 17.035], [1.706, 0.842, 20.672], [8.198, 0.679, 24.345], [8.37, 9.432, 20.253], [4.234, 2.428, 23.956], [8.926, 1.266, 18.22], [2.982, 5.925, 22.365], [6.378, 1.348, 16.947], [1.571, 4.176, 22.849], [2.988, 9.439, 22.367], [4.568, 3.29, 16.39], [5.714, 9.431, 22.575], [8.397, 2.25, 20.242], [9.9, 4.228, 16.639], [2.94, 4.18, 24.323], [9.491, 2.424, 23.966], [0.454, 5.926, 22.566], [1.948, 4.124, 20.662], [8.194, 7.679, 24.34], [6.825, 4.179, 22.866], [0.136, 4.175, 24.384], [9.533, 3.327, 13.914], [2.987, 2.426, 22.366], [1.736, 9.375, 19.134], [2.94, 7.68, 24.317], [7.812, 7.471, 18.353], [0.476, 0.52, 18.965], [9.65, 5.928, 18.665], [9.489, 5.925, 23.965], [4.251, 6.99, 14.673], [8.193, 4.178, 24.34], [8.243, 9.436, 22.384], [5.576, 0.812, 19.041], [0.141, 0.676, 24.387], [1.888, 7.602, 20.797], [6.829, 0.68, 22.869], [0.829, 7.81, 17.082], [5.714, 2.429, 22.576], [6.824, 7.68, 22.866], [4.278, 0.654, 20.58], [4.535, 9.558, 18.574], [5.858, 7.928, 18.152], [2.0, 4.166, 12.03], [4.338, 7.459, 19.998], [9.574, 0.631, 20.551], [8.18, 9.619, 11.201], [3.636, 7.248, 17.336], [6.406, 2.549, 14.586], [3.438, 9.395, 11.962], [6.657, 5.461, 18.839], [8.181, 0.109, 16.635], [4.222, 4.188, 13.77], [9.729, 9.35, 18.69], [0.894, 2.613, 12.788], [3.114, 10.289, 13.813], [1.388, 2.41, 18.531], [6.119, 7.865, 14.571], [8.065, 5.707, 16.849], [6.765, 2.003, 12.175], [4.488, 4.291, 20.004], [7.03, 9.836, 18.706], [1.441, 5.934, 14.745], [1.683, 6.014, 18.897], [1.944, 8.869, 15.176], [2.288, 10.543, 9.928], [5.291, 3.216, 12.67], [2.58, 6.535, 15.975], [5.965, 6.632, 16.666], [3.85, 1.86, 18.43]]}, "run_times": ["melt and quench of 2 cells with the learned potential PET-MAD, 64 runs (173 atoms): 2,969 to 5,810 s each on 4 vCPUs (AMD EPYC, Intel Xeon).", "r²SCAN relaxation in VASP, 127 runs (173 atoms): 1,730 to 6,597 s each on 16 vCPUs (AMD EPYC, Intel Xeon).", "HSE06 single point in VASP, 4 runs (173 atoms): 1,782 to 3,195 s each on 16 vCPUs (AMD EPYC, Intel Xeon).", "r²SCAN relaxation in VASP, with no result as it passed its time limit: 24,004 s on 16 vCPUs (Intel Xeon)."]}